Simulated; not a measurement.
{"formula": "CuScHfS4", "space_group": "Imma", "property": "point defect", "of": {"defect": "Mg on Sc's site"}, "method": {"name": "r²SCAN supercell at one k-point, searched from several starting structures in PBEsol, corrected for its size, and set against HSE06's band edges", "program": "VASP 6.6.1, with our DFT code for the band edges and the permittivity, and pydefect 0.10.1 for the correction", "known_error": "Twenty-four acceptors' levels were 0.26 eV from measured ones on average, and mostly too deep; formation energies were 0.5 eV off for Schottky and Frenkel pairs, nearly all in halides, and a like calculation of neutral oxygen vacancies was 0.8 eV off."}, "notes": ["Charges from +1 to −1 were calculated, in a supercell of 56 atoms whose images lie 10.4 Å apart. There, at one mean-value k-point, away from Γ, VASP relaxed eight defect structures with PBEsol, and then, with r²SCAN, the best at each charge that the defect held. A relaxation stops, often at its first step in the second functional, once it is predicted to gain under 4 meV more in the first or 8 meV in the second, and that gain is counted. One that runs out of steps may have up to 50 meV left. The size correction (after Kumagai and Oba) uses a static permittivity of 18 to 27 by axis, from our DFT code's perturbation theory with r²SCAN. That functional gives this crystal a direct gap of only 0.18 eV, so the permittivity is a rough one, from a coarse k-mesh that avoids the points of high symmetry.", "Only the nearest neighbours are listed, so longer bonds may be left out.", "The remaining notes are on the crystal's structure and ground state.", "r²SCAN puts Cu's and Ag's filled d levels too high, so such a compound's gap is typically 0.6 to 1.1 eV too narrow, and can close."], "structure": {"cell": {"a": 7.343, "b": 7.343, "c": 10.401}, "sites": [["Cu", "4e", 0, 0.25, 0.6202], ["Sc", "4a", 0, 0, 0], ["Hf", "4c", 0.25, 0.25, 0.25], ["S", "8h", 0, 0.0076, 0.2493], ["S", "8i", 0.2442, 0.25, 0.0066]], "relaxed_in": "r²SCAN", "starting_structure": "a calculated one from the Alexandria database"}, "values": {"host_band_gap_eV": 0.9, "stable_charges": [0, -1], "transition_levels": [{"charges": "0/-1", "above_valence_band_eV": 0.01, "below_conduction_band_eV": 0.89, "kind": "shallow acceptor"}], "formation_energy_with_fermi_level_at_valence_band_top_eV": {"0": 0.77, "-1": 0.78}, "formation_energy_with_fermi_level_in_mid_gap_eV": 0.33, "growth_for_these_energies": {"favours_the_defect": "most", "chemical_potentials_from_elements_at_0_K_eV": {"Mg": -3.35, "Sc": -5.61}, "in_equilibrium_with": ["solid HfS₂ from the Materials Project", "solid CuS from the Materials Project", "solid MgS from the Materials Project"]}}, "ground_state": {"method": "r²SCAN", "program": "our DFT code", "energy_above_hull_meV_per_atom": 0, "magnetic_order": "none"}, "notes_on_the_results": {"notes": ["Aligned by the mean electrostatic potential, HSE06's valence-band top lies 0.51 eV below r²SCAN's, and its conduction-band bottom 0.19 eV above r²SCAN's, whose gap is 0.20 eV with the supercell's settings. These values leave out spin–orbit coupling, which hardly changes the ground state's gap. Unless it is said below, a deep level stays put while those edges move, so its depth changes by that edge's shift.", "The level (0/−1) is shallow: no deeper state of its hole was found by a search that began in PBEsol, and a hydrogen-like model with a calculated band mass of 0.47 free-electron masses binds it by roughly 0.014 eV.", "At a charge of −1, it has 6 S at 2.57 to 2.61 Å, where Sc had 6 S at 2.57 to 2.59 Å.", "With the Fermi level less than 0.12 eV below the conduction-band bottom its energy is below zero, so it would form until it had pushed the Fermi level back."]}, "run_times": {"this_property": ["Our DFT code, r²SCAN single point (14 atoms, 3×3×3 k-mesh): 8 s on 4 vCPUs (Intel Xeon).", "Our DFT code, HSE06 single point, 2 runs (14 atoms, 4×4×4 k-mesh): 56 to 70 s each on 16 vCPUs (Intel Xeon).", "Our DFT code, HSE06 single point with band energies (14 atoms, 4×4×4 k-mesh, bands at 4 k-points): 2.4 min on 16 vCPUs (Intel Xeon).", "Our DFT code, r²SCAN single point with band energies (14 atoms, 4×4×4 k-mesh, bands at 4 k-points): 14 s on 4 vCPUs (Intel Xeon).", "Our DFT code, r²SCAN DFPT permittivity and Born charges with their ground state (14 atoms, 3×3×3 k-mesh): 2.5 min on 16 vCPUs (Intel Xeon).", "Our DFT code, r²SCAN DFPT Γ-point phonons with their ground state (14 atoms, 3×3×3 k-mesh): 11 min on 16 vCPUs (Intel Xeon).", "pydefect, finite-size charge corrections, 7 runs: 1 to 2 s each on 4 vCPUs (AMD EPYC), summing to 8 s.", "Its runs, timed or not, include those on the perfect crystal, and any on an element, but not those behind its hull of competing phases."]}}